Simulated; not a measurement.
{"formula": "Ba2In3Sn", "space_group": "Cm", "property": "surface energy and work function", "of": {"face": "(1 0 0)", "terminations": ["half a plane of Ba, with In at 0.87 Å beneath it as cut", "half a plane of Ba, with Ba at 1.10 Å and In at 2.04 Å beneath it as cut"]}, "method": {"name": "r²SCAN on a slab", "program": "dft", "known_error": "In our r²SCAN tests, work functions were 0.2 eV too low on average and up to 0.7 (37 faces of 16 crystals), and five elements' mean surface energies within 21% of measurement; compounds' are untested."}, "notes": ["The surface stress is rough: in our test on one face of a metal, it went from 0.8 to 1.9 N/m with the mesh and the thickness.", "The cut leaves half of one plane on each side, and a face that ends in a whole plane can have very different values.", "The cut breaks 23.1 Ba–In (3.58 to 4.12 Å), 6.1 Ba–Sn (3.58 to 4.13 Å), 3.6 Ba–Ba (4.02 to 4.50 Å) and 2.4 In–In (3.10 Å) bonds per nm², for the two new faces together.", "The slab's two sides differ, so its energy and stress are their means, and any pair of numbers is in the order of the terminations.", "The slab is bare and stoichiometric. A learned potential (PET-OMat) chose its cut and starting positions, from which r²SCAN relaxed it, with its middle held. A reconstruction may have been missed, and no other thickness was tried.", "The values leave out spin–orbit coupling."], "structure": {"cell": {"a": 12.363, "b": 4.962, "c": 8.301, "beta": 128.23}, "sites": [["Ba", "2a", 0, 0, 0], ["Ba", "2a", 0.113, 0, 0.6381], ["In", "2a", 0.3733, 0, 0.575], ["In", "2a", 0.41, 0, 0.2499], ["In", "2a", 0.7105, 0, 0.3999], ["Sn", "2a", 0.7371, 0, 0.0593]], "relaxed_in": "r²SCAN", "starting_structure": "a calculated one from the Alexandria database", "slab": {"atoms": 48, "thickness_A": 19.4, "surface_cell": {"a": 4.96, "b": 16.6, "gamma": 90.0}}}, "values": {"mean_surface_energy_J_per_m2": 0.59, "work_function_eV": [2.94, 2.08], "mean_tensile_surface_stress_averaged_over_directions_N_per_m": 0.1, "outer_atoms_move_out_from_slab_middle_A": [{"Ba": 0.05}, {"Ba": -0.28}]}, "ground_state": {"method": "r²SCAN", "program": "dft", "energy_above_hull_meV_per_atom": 43, "magnetic_order": "none"}, "notes_on_the_results": {"notes": ["Another cut of this face gives 0.55 J/m², as the mean of its two sides."]}, "run_times": {"this_property": ["The learned potential PET-OMat, first guess at the structure, which DFT may not use (6 atoms): 8 s on 4 vCPUs (AMD EPYC).", "The learned potential PET-OMat, screening and relaxations of candidate slabs, 3 runs (at most 112 atoms): from 37 s (1 face) to 3.9 min (15 faces) on 16 vCPUs (AMD EPYC), summing to 5.2 min.", "r²SCAN relaxation in a fixed cell, 4 runs (cell with vacuum): from 52 s (18 atoms, 64 k-points, 5 steps) to 3.8 min (48 atoms, 24 k-points, 7 steps) on 16 vCPUs (Intel Xeon), summing to 8.3 min.", "r²SCAN single point, 8 runs: from 23 s (18 atoms, 121 k-points, cell with vacuum) to 1.7 min (48 atoms, 44 k-points, cell with vacuum) on 16 vCPUs, summing to 7.4 min.", "Together these used 5.6 vCPU-hours.", "These runs were for 4 cuts of its faces together."]}}